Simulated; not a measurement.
{"material": "amorphous SiO₂/largely crystalline HfO₂ with an oxide layer of 50% Be and 50% In", "family": "dipole layers between amorphous silica and largely crystalline hafnia", "design": {"dopant": "Be", "codopant": "In", "share": 50}, "added_cations_1e14_per_cm2": {"Be": 3.63, "In": 3.63}, "method": "Learned potentials made this structure. NEP89 quenched the two films, and PET-MAD relaxed them, and then, with every mass set to 25 u, melted the middle of the stack at 5000 K, held it at 3200 K for 4.5 ps, cooled it to 1400 K in 9 ps and then to 100 K, and relaxed it. r²SCAN at 500 eV (PAW, Γ point, dipole correction) then relaxed it for up to 12 steps, towards 0.12 eV/Å. Atoms tagged 0 stayed where the potentials put them, and those tagged 2 moved as one body. The undoped stacks' and crystalline oxides' values were calculated beforehand in the DFT code, with the same PAW files. A threshold shift is the vacuum step of a blank, which is the same stack with a layer of HfO₂, less this stack's.", "check_against_measurements": "This method missed its check: for six elements, differences between mean shifts were 0.32 V off, where 0.25 was allowed and predicting no change gives 0.44. That supports a large change's direction, and not its size. The other quantities are unchecked. No measured shift was compared for Be. No measured shift was compared for In.", "limits": "There is no silicon channel, gate metal or fixed charge, and the layer was put at the interface by hand. The potentials have no explicit long-range electrostatics. PET-MAD's energies favour large dipoles more than r²SCAN's do, so it probably exaggerates differences between layers. The slab's free faces can set its gap. The melt's height is fixed by an assumed volume for each oxide, which the added thickness mostly repeats.", "note": "This is one small glass. Its step scatters from glass to glass by 0.6 to 1.2 V, depending on the layer, so only the mean of many is a prediction. A state's shares are as the DFT code divides it among the atoms, and another division would give other shares.", "zero_of_the_shifts": "The blank only adds HfO₂ to HfO₂, which should shift nothing, yet its vacuum step lies 0.26 ± 0.05 V from that of the stack with no layer, for an unknown cause. So the zero of these shifts is unsure by about that much, and those from the blank were mostly more negative than the measured ones. This layer's mean shift is negative from the blank and positive from the stack with no layer, so the calculation doesn't show which way it moves a threshold.", "threshold_shift_of_all_cells_V": {"mean": -0.078, "standard_error": 0.077, "cells": 125, "mean_from_the_stack_with_no_layer": 0.182}, "r2SCAN": {"vacuum_step_hafnia_less_silica_eV": -2.968, "slab_gap_eV": 2.107, "highest_filled_state_shares": {"O": 0.94, "Si": 0.04, "Hf": 0.0, "Be": 0.02, "In": 0.0}, "lowest_empty_state_shares": {"O": 0.56, "Si": 0.04, "Hf": 0.07, "Be": 0.01, "In": 0.31}, "threshold_shift_V": 1.678, "largest_force_left_eV_per_angstrom": 0.25, "dopants": {"Be": {"effective_coordination_number": 3.14, "oxygen_bond_angstrom": 1.584, "share_of_its_oxygens_on_Si": 0.64, "share_of_its_oxygens_on_Hf": 0.43}, "In": {"effective_coordination_number": 4.93, "oxygen_bond_angstrom": 2.15, "share_of_its_oxygens_on_Si": 0.45, "share_of_its_oxygens_on_Hf": 0.6}}, "Si_O_Si_bridges": 42, "oxygens_on_one_Si": 13, "O_O_bonds": 0}, "structure_from_the_learned_potentials": {"cell_angstrom": [10.5, 10.5, 28.0], "elements": "O O O Si O Si Si Si Si O O O Si O O Si O O Si O Si O O Si O Si O Si O Si O O O O O Si O O Si O Si O O O O O O Si O O O O O O O Si O Si Si Si Si O Si O O O O O Si O O O O Hf O Hf Hf O O O O O O O O O Hf Hf O O O Hf O Hf O O O O Hf O Hf O O O Hf O Hf Hf O O O O Hf Hf Hf O Hf Hf O Hf O O O Hf Hf Hf O O O Hf O Hf O O O O O O O O Hf O O O Be O In O Be In In O Be O O O O O O O Be In", "tags": "101001111001011111000011000010001111110101010010000100011110101101010100221221221222211121211122222122112111212212211112111122121221112121111222111111111111111111", "positions_angstrom": [[3.804, 6.575, 12.869], [8.64, 5.703, 7.427], [2.303, 9.883, 9.112], [5.654, 4.928, 6.617], [6.681, 10.021, 8.727], [6.08, 0.991, 8.994], [1.972, 8.15, 14.438], [3.825, 8.087, 12.165], [2.056, 3.333, 9.4], [6.353, 4.644, 8.064], [8.553, 8.902, 7.309], [1.083, 4.096, 10.5], [1.719, 0.686, 8.408], [7.466, 0.724, 12.0], [7.5, 6.032, 11.643], [10.318, 1.204, 13.497], [4.75, 0.865, 9.928], [3.512, 4.79, 15.071], [2.967, 1.622, 5.839], [2.766, 3.223, 5.528], [8.082, 9.222, 8.806], [2.188, 3.916, 7.897], [7.635, 7.784, 9.505], [0.848, 3.874, 12.084], [8.873, 7.211, 5.28], [7.969, 4.474, 8.274], [9.904, 9.843, 5.268], [2.728, 4.519, 6.482], [9.918, 4.674, 12.374], [0.227, 0.651, 5.809], [0.451, 7.987, 6.649], [4.494, 1.259, 5.346], [7.879, 3.456, 12.048], [9.12, 9.946, 9.785], [8.499, 4.305, 9.764], [2.476, 8.29, 9.368], [1.374, 1.861, 9.443], [8.389, 8.583, 11.912], [8.563, 2.838, 5.886], [3.501, 3.188, 10.152], [8.208, 5.837, 5.856], [7.042, 2.026, 9.835], [2.876, 1.287, 7.433], [5.435, 2.524, 11.867], [8.455, 3.114, 7.5], [5.592, 3.574, 5.752], [9.584, 6.388, 10.636], [9.53, 8.482, 6.095], [0.432, 0.506, 7.424], [6.58, 5.996, 5.809], [1.726, 0.815, 5.147], [1.194, 7.808, 10.185], [4.114, 5.325, 6.743], [0.811, 6.047, 8.436], [7.326, 1.817, 5.471], [8.248, 7.32, 10.913], [3.125, 1.256, 11.979], [4.167, 1.956, 10.987], [2.91, 5.517, 13.739], [1.43, 6.865, 7.184], [6.986, 2.162, 11.462], [1.761, 5.754, 6.032], [8.647, 4.905, 11.246], [3.662, 8.105, 10.56], [8.563, 4.352, 5.2], [3.116, 8.376, 15.532], [5.712, 1.647, 7.584], [3.625, 1.526, 15.47], [5.797, 2.002, 6.013], [0.592, 2.433, 12.754], [2.737, 7.598, 7.814], [9.898, 2.016, 5.505], [8.231, 3.064, 21.04], [9.705, 10.063, 22.424], [9.981, 0.092, 12.448], [9.706, 3.063, 22.424], [1.867, 8.313, 21.321], [6.648, 6.822, 16.743], [0.501, 4.811, 22.792], [2.98, 6.563, 21.037], [10.222, 4.457, 15.28], [5.702, 6.565, 20.843], [8.56, 1.314, 22.853], [3.308, 4.813, 22.851], [8.229, 6.566, 21.041], [6.907, 10.168, 17.207], [5.775, 2.898, 18.687], [2.801, 8.063, 17.507], [0.5, 8.314, 22.795], [6.664, 2.498, 16.905], [5.7, 10.064, 20.844], [5.771, 10.117, 18.797], [3.891, 6.258, 17.831], [0.03, 6.682, 18.712], [0.454, 3.062, 20.836], [5.749, 1.313, 22.8], [2.983, 3.064, 21.036], [8.56, 8.316, 22.853], [4.454, 3.062, 22.427], [1.826, 4.734, 19.109], [7.118, 1.315, 21.328], [3.307, 1.314, 22.85], [1.649, 6.541, 14.186], [9.096, 1.842, 14.438], [7.119, 4.814, 21.327], [6.865, 8.284, 19.18], [5.76, 6.672, 18.546], [0.086, 10.301, 18.635], [0.451, 10.062, 20.838], [6.428, 4.806, 19.041], [0.452, 6.564, 20.838], [8.561, 4.816, 22.852], [5.309, 3.019, 15.472], [7.116, 8.315, 21.33], [1.87, 4.812, 21.321], [1.661, 1.304, 19.167], [2.627, 4.777, 17.227], [2.751, 1.402, 17.372], [9.695, 4.841, 18.806], [4.451, 10.063, 22.428], [1.627, 8.176, 19.128], [4.227, 3.434, 17.342], [4.411, 1.125, 18.446], [10.173, 6.372, 15.29], [1.868, 1.314, 21.321], [9.705, 6.564, 22.424], [9.583, 8.541, 18.814], [5.749, 4.813, 22.797], [9.611, 1.517, 18.644], [4.452, 6.562, 22.427], [5.704, 3.063, 20.843], [7.757, 0.86, 15.774], [9.619, 10.236, 16.64], [8.332, 6.291, 14.586], [3.307, 8.313, 22.849], [1.385, 6.45, 17.008], [0.5, 1.314, 22.792], [4.467, 8.651, 18.322], [1.671, 10.123, 17.117], [6.854, 1.335, 19.304], [0.197, 3.167, 18.793], [2.979, 10.064, 21.037], [8.229, 10.064, 21.04], [5.748, 8.313, 22.802], [7.094, 5.963, 15.488], [5.06, 8.939, 12.69], [2.872, 0.585, 13.794], [2.166, 4.446, 12.815], [9.11, 10.02, 11.315], [8.536, 3.97, 14.135], [6.928, 9.544, 13.05], [6.284, 1.567, 14.594], [0.372, 6.652, 9.72], [6.611, 4.501, 15.018], [7.711, 9.577, 14.899], [0.913, 0.594, 14.615], [0.522, 8.539, 15.04], [1.521, 3.01, 17.147], [2.524, 8.874, 13.057], [9.369, 6.852, 17.003], [0.42, 9.997, 15.768], [8.15, 8.507, 17.054]]}, "structure_after_r2SCAN": {"cell_angstrom": [10.5, 10.5, 28.0], "elements": "O O O Si O Si Si Si Si O O O Si O O Si O O Si O Si O O Si O Si O Si O Si O O O O O Si O O Si O Si O O O O O O Si O O O O O O O Si O Si Si Si Si O Si O O O O O Si O O O O Hf O Hf Hf O O O O O O O O O Hf Hf O O O Hf O Hf O O O O Hf O Hf O O O Hf O Hf Hf O O O O Hf Hf Hf O Hf Hf O Hf O O O Hf Hf Hf O O O Hf O Hf O O O O O O O O Hf O O O Be O In O Be In In O Be O O O O O O O Be In", "tags": "101001111001011111000011000010001111110101010010000100011110101101010100221221221222211121211122222122112111212212211112111122121221112121111222111111111111111111", "positions_angstrom": [[3.916, 6.699, 12.668], [8.64, 5.703, 7.427], [2.234, 9.855, 9.115], [5.654, 4.928, 6.617], [6.681, 10.021, 8.727], [6.102, 0.998, 8.976], [1.887, 8.227, 14.067], [3.836, 8.203, 11.976], [2.112, 3.331, 9.376], [6.353, 4.644, 8.064], [8.553, 8.902, 7.309], [1.112, 4.145, 10.395], [1.719, 0.686, 8.408], [7.635, 0.762, 11.823], [7.541, 6.059, 11.618], [10.539, 1.197, 13.317], [4.813, 0.899, 9.976], [3.526, 5.021, 14.876], [2.967, 1.622, 5.839], [2.766, 3.223, 5.528], [8.082, 9.222, 8.806], [2.188, 3.916, 7.897], [7.615, 7.794, 9.502], [0.935, 3.936, 11.97], [8.873, 7.211, 5.28], [7.969, 4.474, 8.274], [9.904, 9.843, 5.268], [2.728, 4.519, 6.482], [10.027, 4.765, 12.31], [0.227, 0.651, 5.809], [0.451, 7.987, 6.649], [4.494, 1.259, 5.346], [8.025, 3.482, 11.961], [9.136, 9.94, 9.763], [8.573, 4.371, 9.739], [2.573, 8.284, 9.33], [1.442, 1.854, 9.474], [8.256, 8.684, 11.905], [8.563, 2.838, 5.886], [3.57, 3.243, 10.123], [8.208, 5.837, 5.856], [7.091, 2.08, 9.733], [2.876, 1.287, 7.433], [5.582, 2.594, 11.825], [8.455, 3.114, 7.5], [5.592, 3.574, 5.752], [9.622, 6.521, 10.64], [9.53, 8.482, 6.095], [0.432, 0.506, 7.424], [6.58, 5.996, 5.809], [1.726, 0.815, 5.147], [1.484, 7.623, 10.303], [4.114, 5.325, 6.743], [0.811, 6.047, 8.436], [7.326, 1.817, 5.471], [8.232, 7.397, 10.925], [3.243, 1.472, 12.079], [4.254, 2.047, 10.988], [2.974, 5.648, 13.491], [1.43, 6.865, 7.184], [7.114, 2.226, 11.346], [1.761, 5.754, 6.032], [8.741, 5.009, 11.191], [3.908, 8.252, 10.382], [8.563, 4.352, 5.2], [3.081, 8.569, 15.102], [5.712, 1.647, 7.584], [3.846, 1.461, 15.271], [5.797, 2.002, 6.013], [0.665, 2.5, 12.6], [2.737, 7.598, 7.814], [9.898, 2.016, 5.505], [8.297, 3.12, 20.707], [9.771, 10.119, 22.092], [10.103, 0.094, 12.305], [9.772, 3.119, 22.092], [1.933, 8.368, 20.989], [6.7, 6.791, 16.412], [0.566, 4.867, 22.46], [3.046, 6.618, 20.704], [10.325, 4.461, 15.164], [5.767, 6.62, 20.51], [8.625, 1.37, 22.52], [3.374, 4.869, 22.518], [8.295, 6.622, 20.708], [7.122, 10.187, 17.046], [5.891, 2.952, 18.357], [2.843, 8.161, 17.136], [0.566, 8.369, 22.462], [6.839, 2.456, 16.593], [5.766, 10.119, 20.511], [5.833, 10.176, 18.484], [3.954, 6.366, 17.593], [0.158, 6.696, 18.387], [0.52, 3.118, 20.504], [5.815, 1.368, 22.467], [3.049, 3.119, 20.704], [8.626, 8.371, 22.521], [4.52, 3.118, 22.094], [1.89, 4.822, 18.788], [7.184, 1.37, 20.996], [3.373, 1.37, 22.517], [1.653, 6.613, 13.857], [9.313, 1.811, 14.304], [7.185, 4.87, 20.994], [6.87, 8.313, 18.875], [5.843, 6.688, 18.217], [0.163, 10.335, 18.316], [0.517, 10.118, 20.505], [6.543, 4.861, 18.736], [0.518, 6.619, 20.505], [8.627, 4.872, 22.52], [5.51, 2.871, 15.142], [7.182, 8.37, 20.997], [1.936, 4.867, 20.989], [1.725, 1.352, 18.856], [2.788, 4.849, 16.877], [2.857, 1.434, 17.08], [9.782, 4.877, 18.502], [4.517, 10.118, 22.095], [1.745, 8.238, 18.803], [4.42, 3.527, 16.975], [4.501, 1.252, 18.199], [10.233, 6.371, 15.004], [1.934, 1.369, 20.988], [9.771, 6.619, 22.092], [9.686, 8.573, 18.481], [5.815, 4.868, 22.464], [9.702, 1.588, 18.252], [4.518, 6.618, 22.094], [5.77, 3.118, 20.51], [8.025, 0.854, 15.664], [9.775, 10.296, 16.352], [8.406, 6.299, 14.35], [3.373, 8.369, 22.516], [1.495, 6.509, 16.662], [0.566, 1.37, 22.46], [4.533, 8.849, 17.765], [1.778, 10.143, 16.846], [6.943, 1.394, 18.988], [0.31, 3.226, 18.44], [3.045, 10.119, 20.705], [8.294, 10.12, 20.708], [5.814, 8.369, 22.469], [7.156, 5.918, 15.168], [4.865, 9.253, 12.739], [3.261, 0.278, 13.654], [2.298, 4.492, 12.632], [9.016, 10.156, 11.285], [8.708, 3.878, 13.987], [6.85, 9.778, 13.023], [6.482, 1.365, 14.344], [0.459, 6.662, 9.739], [6.728, 4.431, 14.739], [7.847, 9.546, 14.769], [1.162, 0.57, 14.382], [0.487, 8.574, 14.767], [1.703, 3.067, 16.847], [2.414, 8.878, 12.661], [9.455, 6.842, 16.73], [0.558, 10.039, 15.484], [8.213, 8.46, 16.67]]}, "run_times": ["melt and quench of 2 cells with the learned potential PET-MAD, 64 runs (162 atoms): 2,107 to 5,176 s each on 4 vCPUs (AMD EPYC, Intel Xeon).", "r²SCAN relaxation, 128 runs (162 atoms): 114 to 849 s each on 16 vCPUs (AMD EPYC, Intel Xeon).", "HSE06 single point, 4 runs (162 atoms): 663 to 802 s each on 16 vCPUs (Intel Xeon)."]}